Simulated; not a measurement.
{"formula": "TbSF", "space_group": "P4/nmm", "property": "point defect", "of": {"defect": "F on S's site"}, "method": {"name": "HSE06 supercell at one k-point, with the atoms held where r²SCAN left them after a search in PBEsol, and corrected for its size", "program": "VASP 6.6.1, with our DFT code for the band gap and the permittivities, and pydefect 0.10.1 for the correction"}, "notes": ["Charges from +1 to −1 were calculated, in a supercell of 48 atoms whose images lie 10.2 Å apart. There, at one mean-value k-point, away from Γ, VASP relaxed eleven defect structures with PBEsol, and then, with r²SCAN, the best at each charge that the defect held. A relaxation stops, often at its first step in the second functional, once it is predicted to gain under 4 meV more in the first or 8 meV in the second, and that gain is counted. One that runs out of steps may have up to 50 meV left. The size correction (after Kumagai and Oba) uses a static permittivity of 13.9 to 15.7 by axis.", "Only the nearest neighbours are listed, so longer bonds may be left out.", "A shallow level's depth isn't the hybrid's own, since the model takes its mass and permittivity from the study in r²SCAN.", "The remaining notes are on the crystal's structure and ground state.", "Tb is calculated as trivalent, with its 4f electrons held in the core, so their moment and levels are left out. Its PAW file is pslibrary's, regenerated with an added f projector that was set by agreement with VASP.", "Tb's filled 4f level can really lie above the anions' bands, and narrow the gap greatly.", "The gap in r²SCAN is typically 20 to 30% too narrow, by our tests."], "caution": "Some of these results are doubtful; see the notes after them.", "values": {"host_band_gap_eV": 2.17, "stable_charges": [1, 0], "transition_levels": [{"charges": "+1/0", "above_valence_band_eV": 2.15, "below_conduction_band_eV": 0.02, "kind": "shallow donor"}]}, "structure": {"origin_choice": 2, "cell": {"a": 3.791, "c": 6.813}, "sites": [["Tb", "2c", 0.25, 0.25, 0.2265], ["S", "2c", 0.25, 0.25, 0.6459], ["F", "2a", 0.75, 0.25, 0]], "relaxed_in": "r²SCAN", "starting_structure": "a measured one from the Crystallography Open Database"}, "ground_state": {"method": "r²SCAN", "program": "our DFT code", "energy_above_hull_meV_per_atom": 0, "magnetic_order_without_4f_moments": "none"}, "notes_on_the_results": {"notes": ["VASP then ran HSE06 on two of the defect's structures and on the perfect cell, with the atoms held. Those are the states that were stable in r²SCAN or might become so, and the hybrid hasn't tested any other charge. The valence-band top is the perfect cell's highest level, moved by r²SCAN's step from its k-point to the true top, and the gap of 2.2 eV is HSE06's by our DFT code. The 4f electrons of Tb are held in the core, so any band edge, level or trapping that they would bring is left out.", "As the Fermi level rises through the gap, the defect's charge goes from +1 to 0. (+1/0) is shallow: no deeper state of its electron was found, and a hydrogen-like model with a calculated band mass of 0.39 free-electron masses binds it by roughly 0.023 eV. No negative state was found to be stable in the gap.", "Counting from the valence-band top, the study from r²SCAN's energies, in the same gap, has (+1/0) shallow, about 0.023 eV from the conduction-band bottom by a hydrogen-like model.", "At a charge of +1, it has 2 Tb at 2.36 Å, 4 F at 2.53 to 3.05 Å and 2 S at 3.26 Å, where S had 5 Tb at 2.82 to 2.86 Å, 4 F at 3.07 Å and 4 S at 3.34 Å (of which 3 Tb are now 3.21 to 3.36 Å away and 2 S are now 3.74 Å away), and lies 0.6 Å off the site.", "In HSE06 some of the charge is in a band at a charge of 0, so that state is left out.", "At a charge of −1 the extra electrons spread widely from each of the search's usual starting structures that settled in PBEsol, whose conduction band lies too low. So four distorted starting structures were relaxed again at a k-point where that band lies 0.89 eV higher. None gave a settled structure with those electrons localised in the gap. A DX centre isn't ruled out.", "These further numbers aren't settled. A state at a charge of 0 isn't counted, since some of the charge is in a band. If it is counted, then by HSE06's own states, at +1 and 0, (+1/0) lies 0.61 eV inside the conduction band. The energy of so spread an electron depends on the cell. At its one k-point, the perfect crystal's lowest empty level lies 0.89 eV above the conduction-band bottom, and the electron gains up to 0.17 eV by exchange with itself."], "on_the_method": {"known_error": "This sort of defect wasn't checked systematically, but donors' levels deeper than 0.1 eV were 0.3 eV from measured ones on average, and anion vacancies' 0.5 eV."}}, "run_times": {"this_property": ["Our DFT code, r²SCAN single point (6 atoms, 100 k-points): 4 s on 4 vCPUs (AMD EPYC).", "Our DFT code, HSE06 single point (6 atoms, 108 k-points): 9 s on 16 vCPUs (AMD EPYC).", "Our DFT code, r²SCAN single point with band energies (6 atoms, 216 k-points, bands at 4 k-points): 4 s on 4 vCPUs (AMD EPYC).", "Our DFT code, r²SCAN DFPT Γ-point phonons, permittivity and Born charges with their ground state (6 atoms, 150 k-points, 600-point k-mesh for the field's response in a reduced basis, 1,568-point k-mesh for the sum of the electric susceptibility): 98 s on 4 vCPUs (AMD EPYC).", "pydefect, finite-size charge corrections, 10 runs: 2 to 4 s each on 4 vCPUs, summing to 30 s.", "Its runs, timed or not, include those on the perfect crystal, and the semilocal search for the defect's structures."]}}